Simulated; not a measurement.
{"formula": "Ca2Cu3Si", "space_group": "Cm", "property": "optical response and colour of a metal", "method": {"name": "r²SCAN", "program": "dft", "known_error": "In our tests on 21 metals, its reflectance near 633 nm missed the measured one by 4 percentage points in the median, but by 19 to 28 in copper, TiN and AuAl₂, and in an earlier test by 38 in VN."}, "notes": ["The spectrum is that of independent particles, without local fields or spin–orbit coupling. The free electrons' damping isn't calculated, but taken as 0.1 eV. The transitions between bands are smeared by 0.1 eV, and their lifetimes, which would smooth peaks and dips, are left out.", "A reflectance is a flat surface's at normal incidence, and the colour is that of its mirror reflection in daylight. They and ε are means over polarisations. The film is free-standing and has that mean ε, and the sunlight is AM1.5G. The sphere is far smaller than the wavelength, and a value for a range is a mean over photon energy.", "r²SCAN puts the filled d bands of Cu too high, so any transitions from them begin too low, in a true metal by some tenths of an eV.", "The lowest plasmon is taken as the first energy at which ε₁ rises through zero with an ε₂ under 2, or under 5 if that zero is sharp. The strongest peak of energy loss can lie far higher. Over 8 eV ε₁ often grazes zero, so the plasmon can be many eV wide, and another zero could have counted. Its energy hasn't been tested against measurement."], "caution": "The crystal's structure or ground state is in some doubt; see the notes after the results.", "structure": {"cell": {"a": 10.005, "b": 4.292, "c": 7.105, "beta": 134.02}, "sites": [["Ca", "2a", 0, 0, 0], ["Ca", "2a", 0.1121, 0, 0.6218], ["Cu", "2a", 0.3779, 0, 0.5606], ["Cu", "2a", 0.406, 0, 0.2132], ["Cu", "2a", 0.7227, 0, 0.0617], ["Si", "2a", 0.7252, 0, 0.4127]], "relaxed_in": "r²SCAN", "starting_structure": "a calculated one from the Alexandria database"}, "values": {"unscreened_plasma_energy_of_free_electrons_eV": 2.94, "least_unscreened_plasma_energy_over_polarisations_eV": 2.21, "polarisation_of_plasmon_and_onset": "in the direction in which the crystal conducts best", "lowest_plasmon_eV": 12.53, "interband_onset_eV": null, "reflectance_percent": {"450 nm": 55, "550 nm": 57, "633 nm": 58, "650 nm": 58}, "permittivity_at_633_nm": {"ε1": -2.5, "ε2": 19}, "interband_ε2": {"0.5 eV": 44, "0.75 eV": 43, "1 eV": 35, "1.25 eV": 29, "1.5 eV": 26, "2 eV": 19, "3 eV": 9.0, "5 eV": 5.5}, "plasmonic_quality_−ε1/ε2_at_633_nm": 0.13, "colour_CIELAB": {"L*": 80, "a*": 0, "b*": 2, "C*": 2}, "sunlight_absorbed_by_an_opaque_piece_percent": 42, "daylight_through_a_10_nm_film_percent": 25, "width_of_hyperbolic_range_eV": 0.0, "absorption_of_a_small_sphere_in_water_um2_per_um3": {"400 to 700 nm": 20, "700 to 1350 nm": 4.9}, "mean_interband_ε2_from_800_to_2500_nm": 35}, "ground_state": {"method": "r²SCAN", "program": "dft", "energy_above_hull_meV_per_atom": 48, "magnetic_order": "none"}, "notes_on_the_results": {"notes": ["The free electrons' plasma energy is 2.94 eV (3.7 along b, 2.8 nearly perpendicular to the bc plane and 2.2 at 4° from c). The plasmon is given for light polarised in the direction in which the crystal conducts best. That polarisation's ε₁ first rises through zero at 0.80 eV, but with an ε₂ of 31 that is too damped to count as a plasmon. The lowest zero that is sharp, or has little loss, is the plasmon at 12.53 eV.", "Up to 8 eV, the mean ε₂ of the transitions between bands has a local peak of 47 at 0.6 eV. For light polarised in the direction in which the crystal conducts best, the ε₂ of the transitions between bands is already over 1 at 0.3 eV, the lowest energy that is looked at, so no onset is given. A clear window, in which it stays under 1 just above the plasmon, is looked for only where the plasmon lies under 5 eV.", "At 633 nm, by axis, ε is −9.0 + 14i at 20° from a, −5.8 + 23i along b and 7.1 + 21i at 24° from c. Depending on the polarisation, the reflectance runs from 50 to 63%, a contrast of 12 points by the unrounded values.", "The absorption of a small sphere of it in water has no strong, clear peak between 0.5 and 5 eV, but rises to 87 μm² per μm³ by 5 eV. The sphere's plasmon needs ε₁ near −3.5 and a small ε₂.", "From 0.3 eV, the lowest energy that is looked at, to 2.25 eV, ε₁ is negative for one polarisation and positive for another, and that is the widest of several such stretches. But to count as hyperbolic it has to be larger in size than ε₂ in both, and no such range is 0.05 eV wide. Within that stretch it comes nearest at 0.44 eV, where ε is −25 + 55i along b and 26 + 60i at 21° from a.", "The remaining notes are on the crystal's structure and ground state.", "Another structure of this formula, one built by analogy with a form of Mg₂Cu₃Si, in space group P6_3/mmc, lies 7 meV per atom below the crystal."]}, "run_times": {"this_property": ["r²SCAN single point with independent-particle optics (6 atoms, 560 k-points, 280-point k-mesh for the optics, 85 bands, k·p interpolation between the k-points): 94 s on 4 vCPUs (AMD EPYC)."]}}